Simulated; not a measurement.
{"formula": "Er2Ni12As7", "space_group": "P-6", "property": "optical response and colour of a metal", "method": {"name": "r²SCAN", "program": "our DFT code", "known_error": "In our tests on 21 metals, its reflectance near 633 nm missed the measured one by 4 percentage points in the median, but by 19 to 28 in copper, TiN and AuAl₂, and in an earlier test by 38 in VN."}, "notes": ["The spectrum is that of independent particles, without local fields or spin–orbit coupling. The free electrons' damping isn't calculated, but taken as 0.1 eV. The transitions between bands are smeared by 0.1 eV, and their lifetimes, which would smooth peaks and dips, are left out.", "A reflectance is a flat surface's at normal incidence, and the colour is that of its mirror reflection in daylight. They and ε are means over polarisations. The film is free-standing and has that mean ε, and the sunlight is AM1.5G. The sphere is far smaller than the wavelength, and a value for a range is a mean over photon energy.", "The 4f electrons of Er are held in the core, so every transition from or to them is missing.", "The lowest plasmon is taken as the first energy at which ε₁ rises through zero with an ε₂ under 2, or under 5 if that zero is sharp. The strongest peak of energy loss can lie far higher. Over 8 eV ε₁ often grazes zero, so the plasmon can be many eV wide, and another zero could have counted. Its energy hasn't been tested against measurement.", "The remaining notes are on the crystal's structure and ground state.", "Er is calculated as trivalent, with its 4f electrons held in the core, so their moment and levels are left out. Its PAW file is pslibrary's, regenerated with an added f projector that was set by agreement with VASP."], "structure": {"cell": {"a": 9.275, "c": 3.786}, "sites": [["Er", "1a", 0, 0, 0], ["Er", "1d", "1/3", "2/3", 0.5], ["Ni", "3j", 0.104, 0.3918, 0], ["Ni", "3j", 0.3871, 0.2055, 0], ["Ni", "3k", 0.044, 0.7603, 0.5], ["Ni", "3k", 0.5511, 0.1221, 0.5], ["As", "1e", "2/3", "1/3", 0], ["As", "3j", 0.0723, 0.6224, 0], ["As", "3k", 0.2592, 0.0358, 0.5]], "relaxed_in": "r²SCAN", "starting_structure": "a measured one from the Crystallography Open Database"}, "values": {"unscreened_plasma_energy_of_free_electrons_eV": 1.97, "least_unscreened_plasma_energy_over_polarisations_eV": 1.29, "polarisation_of_plasmon_and_onset": "along c", "lowest_plasmon_eV": 19.03, "interband_onset_eV": null, "reflectance_percent": {"450 nm": 41, "550 nm": 47, "633 nm": 50, "650 nm": 50}, "permittivity_at_633_nm": {"ε1": 0.11, "ε2": 16}, "interband_ε2": {"0.5 eV": 84, "0.75 eV": 51, "1 eV": 40, "1.25 eV": 28, "1.5 eV": 21, "2 eV": 16, "3 eV": 11, "5 eV": 7.7}, "colour_CIELAB": {"L*": 74, "a*": 2, "b*": 7, "C*": 7}, "sunlight_absorbed_by_an_opaque_piece_percent": 45, "daylight_through_a_10_nm_film_percent": 33, "width_of_hyperbolic_range_eV": 0.0, "absorption_of_a_small_sphere_in_water_um2_per_um3": {"400 to 700 nm": 18, "700 to 1350 nm": 6.3}, "mean_interband_ε2_from_800_to_2500_nm": 40}, "ground_state": {"method": "r²SCAN", "program": "our DFT code", "energy_above_hull_meV_per_atom": 0, "magnetic_order_without_4f_moments": "none"}, "notes_on_the_results": {"notes": ["The free electrons' plasma energy is 1.97 eV (1.3 across c and 2.9 along c). The plasmon is given for light polarised along c, where the crystal conducts best. That polarisation's ε₁ first rises through zero at 1.58 eV, but with an ε₂ of 14 that is too damped to count as a plasmon. The lowest zero that is sharp, or has little loss, is the plasmon at 19.03 eV.", "Up to 8 eV, the mean ε₂ of the transitions between bands has a local peak of 8.8 at 5.4 eV. For light polarised along c, the ε₂ of the transitions between bands is already over 1 at 0.3 eV, the lowest energy that is looked at, so no onset is given. A clear window, in which it stays under 1 just above the plasmon, is looked for only where the plasmon lies under 5 eV.", "At 633 nm, by axis, ε is −0.84 + 16i across c and 2.0 + 16i along c. Depending on the polarisation, it reflects 51% across c and 48% along c, a contrast of 3 points.", "The absorption of a small sphere of it in water has no strong, clear peak between 0.5 and 5 eV, but rises to 40 μm² per μm³ by 5 eV. The sphere's plasmon needs ε₁ near −3.5 and a small ε₂.", "From 1.58 eV to 2.35 eV, ε₁ is negative for one polarisation and positive for another, and that is the widest of several such stretches. But to count as hyperbolic it has to be larger in size than ε₂ in both, and no such range is 0.05 eV wide. Within that stretch it comes nearest at 1.72 eV, where ε is −4.3 + 17i across c and 3.4 + 14i along c."]}, "run_times": {"this_property": ["Our DFT code, r²SCAN single point with independent-particle optics (21 atoms, 300 k-points, 332 bands, k·p interpolation between the k-points): 93 s on 16 vCPUs (AMD EPYC)."]}}